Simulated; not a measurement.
{"case": "P in place of N at the interface of Pt(001) on GaN(0001)", "method": "The results below are calculated by density functional theory, and not measured. Each follows the name of its functional. The learned potential PET-MAD relaxed 97 starting structures. From its lowest and undistorted sites, r²SCAN in our DFT code (PAW, 500 eV, Gaussian smearing of 0.1 eV) relaxed 17 to 0.02 eV/Å on a shifted 4×2 k-mesh, and gave the listed sites' values on 7×4. The slab has a dipole correction. Its two ends are held, at the distance that PET-MAD's relaxation or else the clean cell gave, unless r²SCAN's stress across it was over 0.3 GPa and so reset that. HSE06, also in our DFT code, ran on the whole cell at r²SCAN's structures. Its value is its difference from r²SCAN on 2×2, added to r²SCAN's. Taking that on 2×2 with another shift instead moves the energies and shifts that are given by up to 0.03 eV. For 3 of HSE06's sites our DFT code warned that a state with a gap or unpaired electrons might lie lower, which wasn't pursued. Band edges are the bulk crystal's in the same functional, placed in the cell by the potential at its atoms. For the lower density, only each region's lowest site, and any undistorted rival of a distorted one, were relaxed again by r²SCAN in a wider cell, with spin where they had it and values on 3×3. The meshes leave a change of under about 0.03 eV between the densities unresolved. A site has spin only where a moment is given. Nothing has spin–orbit coupling.", "check_against_measurements": "Too few measurements were found to check this method on compounds: r²SCAN missed 5 measured shifts of the barrier, all but one by hydrogen at an unknown density, by 0.06 eV (root mean square), against 0.14 eV for guessing no change. At contacts on Si and Ge the same method failed its checks of both segregation energies and shifts. No measurement tested a segregation or partition energy at a contact on a compound, which site is lowest, the barriers themselves, or any value in HSE06 or at the lower density.", "numerical_checks": "In 24 cases at contacts, r²SCAN single points in VASP came within 0.08 eV of our DFT code's for one segregation energy each and any shift, and a finer k-mesh moved those by up to 0.04 eV. A longer search found no lower site for that energy but for a form of Se in Si that only a dense sheet can take. A slab thinner by a fifth moved four dopants' energies at one contact by up to 0.07 eV from the semiconductor's interior and 0.13 eV from the metal's.", "limits": "This is one ordered interface at 0 K, with one dopant atom in each cell. It has no steps, dislocations, vacancies, clusters or second phases, which can dominate a real sample, and nothing tests whether so much of the dopant would dissolve.", "interface": "Calculated figures here are r²SCAN's, unless another method is named. Pt (fcc, space group Fm-3m, with a = 3.94 Å before straining) is laid with its (001) face on GaN(0001), and its [1 1 0] direction along the semiconductor's [−2 1 1 0]. The semiconductor has r²SCAN's own lattice, and the contact is strained to fit it, by +1.7% along that direction and −1.1% across it, with a shear strain of 3.1%. This orientation was picked because it fits a small cell, and needn't be the one in which a real film grows. The GaN ends in a plane of 8 Ga. The next plane has 9 Pt, and the one over it 9 Pt. The bonds from the semiconductor to the contact, up to 1.2 times the sum of the covalent radii, are 12 Ga–Pt of 2.46 to 3.04 Å. The slab has 24 Å of the semiconductor under 14 Å of the contact. The contact's far face is held on the strained crystal's sites, and is bare. The clean slab is calculated without spin, though r²SCAN would give the contact moments of up to 0.3 μB an atom, which the real metal lacks. Hydrogen closes 6 of the 8 bonds of the semiconductor's far face, and lone pairs fill the rest. A thick or doped crystal would screen the semiconductor's polarisation, but this slab doesn't, so an electron's energy falls by 0.035 eV for each Å of depth. The learned potential PET-MAD searched over where the contact begins and how the two lie, with single atoms of Pt added or removed, and r²SCAN relaxed 4 of its lowest structures. The lowest of those was taken. Short anneals with that potential then found no lower arrangement of the same atoms. The search may have missed a lower structure, and kept only abrupt ones, so any mixing or further reaction of the two crystals is left out. The structure wasn't compared with a measured one.", "definitions": "The segregation energy is that of the cell with P on the lowest site found at the interface, less that with it on the lowest found in one side's interior, both in place of N. It is negative where the dopant prefers the interface, which reaches from about 4.7 Å under the boundary to 4.1 Å over it. The boundary is the height at which GaN, below, meets Pt. The energies in sites count from that lowest site at the interface. Every cell is neutral and has one dopant, so in an interior too the dopants form a sheet. Its carriers can pass to the other side, 1 to 2 nm away, so that reference isn't a bulk crystal's at a set Fermi level. The shift is the doped cell's barrier for electrons less the clean cell's, from the electrostatic potential at the deep atoms of each side, so that it includes any band bending in the first 1 to 2 nm. The barrier for holes changes by as much the other way. A barrier lies between the Fermi level and a band edge of bulk GaN, and is negative where the Fermi level is in that band. It wasn't tried in place of Ga or Pt or as an interstitial, where it may lie lower.", "warnings": ["HSE06 had a coarse k-mesh here, on which other contacts' shifts were up to about 0.1 eV off.", "Some of these results are doubtful; see the notes after them."], "dopant_density_in_1e14_per_cm2": 1.42, "segregation_energy_eV": {"from the interior of GaN": {"r2SCAN": -1.76, "HSE06": -2.56}}, "electron_barrier_shift_eV": {"r2SCAN": -1.06, "HSE06": -1.16}, "lowest_site_at_the_interface": {"relaxed_in": "r2SCAN", "place": "the interface", "sort": "in place of N", "height_over_the_boundary_A": 0.2, "neighbours": "4 Pt at 2.28 to 2.37 Å and 2 Ga at 2.30 to 2.56 Å", "replaces_atom": 165, "moved_off_that_site_A": 2.2}, "barriers_eV": {"r2SCAN": {"clean": {"for electrons": 1.58, "for holes": 0.77}, "doped": {"for electrons": 0.52, "for holes": 1.83}}, "HSE06": {"clean": {"for electrons": 2.04, "for holes": 1.16}, "doped": {"for electrons": 0.88, "for holes": 2.32}}}, "at_a_lower_density_in_r2SCAN": {"dopant_density_in_1e14_per_cm2": 0.71, "segregation_energy_eV": {"from the interior of GaN": -2.27}, "electron_barrier_shift_eV": -0.49, "neighbours_at_the_interface": "4 Pt at 2.27 to 2.41 Å and 1 Ga at 2.30 Å"}, "sites": [{"relaxed_in": "r2SCAN", "place": "the interior of GaN", "sort": "in place of N", "height_over_the_boundary_A": -12.3, "neighbours": "4 Ga at 2.18 to 2.21 Å", "replaces_atom": 74, "counts_as_the_interface": false, "energy_eV": {"r2SCAN": 1.76, "HSE06": 2.56}}, {"relaxed_in": "r2SCAN", "place": "the sixth atomic layer of GaN", "sort": "in place of N", "height_over_the_boundary_A": -7.1, "neighbours": "4 Ga at 2.18 to 2.21 Å", "replaces_atom": 138, "counts_as_the_interface": false, "energy_eV": {"r2SCAN": 1.74}}, {"relaxed_in": "r2SCAN", "place": "the fourth atomic layer of GaN", "sort": "in place of N", "height_over_the_boundary_A": -4.5, "neighbours": "4 Ga at 2.18 to 2.22 Å", "replaces_atom": 122, "counts_as_the_interface": true, "energy_eV": {"r2SCAN": 1.67, "HSE06": 2.47}, "electron_barrier_shift_eV": {"r2SCAN": 0.05, "HSE06": 0.07}}, {"relaxed_in": "r2SCAN", "place": "the second atomic layer of GaN", "sort": "in place of N", "height_over_the_boundary_A": -0.6, "neighbours": "3 Ga at 2.24 to 2.42 Å and 2 Pt at 2.30 to 2.34 Å", "replaces_atom": 123, "moved_off_that_site_A": 1.3, "counts_as_the_interface": true, "energy_eV": {"r2SCAN": 0.23}, "electron_barrier_shift_eV": {"r2SCAN": -0.86}}, {"relaxed_in": "r2SCAN", "place": "the second atomic layer of GaN", "sort": "in place of N", "height_over_the_boundary_A": -0.6, "neighbours": "3 Ga at 2.25 to 2.41 Å and 2 Pt at 2.30 to 2.34 Å", "replaces_atom": 129, "moved_off_that_site_A": 1.3, "counts_as_the_interface": true, "energy_eV": {"r2SCAN": 0.2}, "electron_barrier_shift_eV": {"r2SCAN": -0.85}}, {"relaxed_in": "r2SCAN", "place": "the interface", "sort": "in place of N", "height_over_the_boundary_A": -0.5, "neighbours": "3 Ga at 2.26 to 2.41 Å and 2 Pt at 2.31 to 2.32 Å", "replaces_atom": 165, "moved_off_that_site_A": 1.4, "counts_as_the_interface": true, "energy_eV": {"r2SCAN": 0.32}, "electron_barrier_shift_eV": {"r2SCAN": -0.87}}, {"relaxed_in": "r2SCAN", "place": "the interface", "sort": "in place of N", "height_over_the_boundary_A": 0.2, "neighbours": "4 Pt at 2.28 to 2.37 Å and 2 Ga at 2.30 to 2.56 Å", "replaces_atom": 165, "moved_off_that_site_A": 2.2, "counts_as_the_interface": true, "energy_eV": {"r2SCAN": 0.0, "HSE06": 0.0}, "electron_barrier_shift_eV": {"r2SCAN": -1.06, "HSE06": -1.16}}], "change_in_an_electrons_potential_energy": {"about": "In r²SCAN, with the dopant on that lowest site: the median over the other atoms in slices of 4 Å, against the deep atoms of GaN.", "height_over_the_boundary_A": [-25, -22, -18, -14, -10, -6, -2, 2, 6, 10, 14], "eV": [0.01, 0.0, 0.0, -0.01, -0.01, -0.01, 0.32, 1.03, 1.07, 1.05, 1.06]}, "structures": {"about": "Cartesian positions in Å, both relaxed in r²SCAN. The doped one has the lowest site at the interface, and began from PET-MAD's relaxed structure. Atoms count from 1.", "cell": [[-6.3657, 0.0, 0.0], [3.1829, -11.0258, 0.0], [0.0, 0.0, 54.1248]], "boundary_z": 32.68, "held_atoms": [1, 2, 9, 10, 17, 18, 25, 26, 33, 34, 41, 42, 49, 50, 57, 58, 65, 66, 67, 68, 69, 70, 197, 198, 202, 203, 207, 208, 212, 213, 217, 218, 222, 223, 227, 228, 232, 233, 237, 238], "clean": ["Ga -1.649 -8.306 8.101", "N -3.176 -9.184 7.463", "Ga -1.585 -8.269 13.302", "N -1.578 -8.264 10.058", "Ga -3.175 -9.188 10.697", "N -3.175 -9.186 12.650", "N -1.583 -8.268 15.248", "Ga -3.174 -9.186 15.897", "Ga -3.176 -5.510 8.145", "N 1.597 -6.432 7.519", "Ga -3.175 -5.511 13.305", "N -3.175 -5.512 10.062", "Ga 1.591 -6.435 10.714", "N 1.600 -6.430 12.658", "N -3.174 -5.511 15.250", "Ga 1.600 -6.430 15.896", "Ga -4.839 -2.793 8.101", "N 0.007 -3.677 7.460", "Ga -4.768 -2.756 13.302", "N -4.759 -2.751 10.058", "Ga 0.008 -3.673 10.696", "N 0.008 -3.673 12.649", "N -4.766 -2.755 15.248", "Ga 0.009 -3.673 15.897", "Ga 1.663 -8.306 8.101", "N 0.007 -9.188 7.520", "Ga 1.601 -8.269 13.302", "N 1.593 -8.264 10.058", "Ga 0.008 -9.176 10.714", "N 0.008 -9.187 12.657", "N 1.600 -8.268 15.248", "Ga 0.009 -9.186 15.896", "Ga 0.007 -5.437 8.101", "N -1.583 -6.432 7.519", "Ga 0.008 -5.509 13.302", "N 0.008 -5.519 10.058", "Ga -1.575 -6.435 10.714", "N -1.584 -6.430 12.658", "N 0.009 -5.511 15.248", "Ga -1.582 -6.430 15.896", "Ga -1.513 -2.793 8.100", "N -3.176 -3.670 7.521", "Ga -1.582 -2.756 13.302", "N -1.592 -2.751 10.058", "Ga -3.175 -3.664 10.714", "N -3.175 -3.675 12.658", "N -1.582 -2.755 15.248", "Ga -3.174 -3.673 15.896", "Ga -3.176 -0.007 8.143", "N -4.768 -0.919 7.519", "Ga 0.008 -11.024 13.306", "N 0.008 -11.022 10.061", "Ga -4.771 -0.923 10.715", "N -4.765 -0.917 12.658", "N 0.009 -11.024 15.250", "Ga -4.766 -0.917 15.896", "Ga -3.176 -10.942 8.103", "N -1.583 -0.919 7.519", "Ga -3.175 -11.022 13.302", "N -6.358 -0.009 10.060", "Ga -1.580 -0.923 10.715", "N -1.584 -0.917 12.658", "N -3.174 -11.023 15.248", "Ga -1.582 -0.917 15.896", "H 1.614 -6.422 6.500", "H 0.007 -9.207 6.501", "H -1.600 -6.422 6.501", "H -3.176 -3.690 6.503", "H -4.783 -0.908 6.500", "H -1.569 -0.908 6.500", "Ga -1.582 -8.267 18.490", "N -3.174 -9.186 17.842", "Ga -1.581 -8.267 23.675", "N -1.582 -8.267 20.436", "Ga -3.173 -9.186 21.083", "N -3.173 -9.186 23.029", "Ga -3.174 -5.511 18.489", "N 1.601 -6.430 17.842", "Ga -3.173 -5.510 23.675", "N -3.173 -5.510 20.435", "Ga 1.601 -6.429 21.083", "N 1.601 -6.429 23.029", "Ga -4.765 -2.754 18.490", "N 0.009 -3.673 17.842", "Ga -4.764 -2.754 23.676", "N -4.765 -2.754 20.436", "Ga 0.010 -3.673 21.083", "N 0.010 -3.673 23.029", "Ga 1.601 -8.267 18.490", "N 0.009 -9.186 17.842", "Ga 1.601 -8.267 23.677", "N 1.601 -8.267 20.436", "Ga 0.010 -9.186 21.083", "N 0.010 -9.186 23.029", "Ga 0.009 -5.511 18.490", "N -1.582 -6.430 17.842", "Ga 0.010 -5.510 23.677", "N 0.010 -5.510 20.435", "Ga -1.582 -6.429 21.083", "N -1.581 -6.429 23.029", "Ga -1.582 -2.754 18.490", "N -3.174 -3.673 17.842", "Ga -1.581 -2.754 23.677", "N -1.582 -2.754 20.436", "Ga -3.173 -3.673 21.083", "N -3.173 -3.672 23.029", "Ga 0.009 -11.024 18.489", "N -4.765 -0.917 17.842", "Ga 0.010 -11.023 23.676", "N 0.010 -11.023 20.435", "Ga -4.765 -0.916 21.083", "N -4.764 -0.916 23.029", "Ga -3.174 -11.024 18.490", "N -1.582 -0.917 17.842", "Ga -3.173 -11.023 23.677", "N -3.173 -11.023 20.436", "Ga -1.582 -0.916 21.083", "N -1.581 -0.916 23.029", "Ga -1.578 -8.263 28.872", "N -1.581 -8.267 25.621", "Ga -3.171 -9.185 26.271", "N -3.170 -9.183 28.218", "N -1.579 -8.266 30.824", "Ga -3.178 -9.185 31.473", "Ga -3.167 -5.508 28.869", "N -3.173 -5.510 25.620", "Ga 1.603 -6.428 26.270", "N 1.604 -6.426 28.217", "N -3.170 -5.511 30.820", "Ga 1.592 -6.430 31.453", "Ga -4.758 -2.753 28.869", "N -4.764 -2.753 25.622", "Ga 0.011 -3.672 26.271", "N 0.013 -3.671 28.217", "N -4.758 -2.753 30.820", "Ga 0.006 -3.675 31.456", "Ga 1.599 -8.267 28.858", "N 1.602 -8.267 25.624", "Ga 0.009 -9.186 26.270", "N 0.007 -9.187 28.215", "N 1.591 -8.265 30.801", "Ga 0.012 -9.177 31.518", "Ga 0.006 -5.512 28.859", "N 0.010 -5.510 25.623", "Ga -1.582 -6.430 26.268", "N -1.583 -6.431 28.213", "N 0.000 -5.513 30.800", "Ga -1.574 -6.417 31.553", "Ga -1.584 -2.756 28.863", "N -1.581 -2.754 25.623", "Ga -3.173 -3.673 26.269", "N -3.172 -3.674 28.214", "N -1.585 -2.761 30.807", "Ga -3.156 -3.676 31.552", "Ga 0.010 -11.022 28.869", "N 0.010 -11.023 25.622", "Ga -4.763 -0.917 26.271", "N -4.762 -0.917 28.217", "N -3.171 -0.002 30.818", "Ga -4.757 -0.920 31.513", "Ga -3.171 -11.023 28.862", "N -3.172 -11.023 25.624", "Ga -1.581 -0.916 26.271", "N -1.581 -0.916 28.217", "N -3.174 -11.019 30.809", "Ga -1.581 -0.917 31.478", "Pt -5.027 -0.096 33.865", "Pt -3.083 -0.698 35.826", "Pt -1.148 -1.300 37.790", "Pt 0.633 -9.864 33.857", "Pt 2.572 -10.491 35.839", "Pt -5.024 -0.087 37.796", "Pt -3.259 -8.671 33.889", "Pt -1.310 -9.264 35.825", "Pt 0.619 -9.868 37.797", "Pt -3.611 -2.535 33.824", "Pt -1.676 -3.153 35.820", "Pt 0.269 -3.755 37.783", "Pt -5.552 -1.917 35.837", "Pt -3.612 -2.536 37.802", "Pt -2.194 -4.971 33.781", "Pt -0.267 -5.597 35.822", "Pt 1.691 -6.206 37.783", "Pt 0.285 -3.756 33.900", "Pt -4.130 -4.365 35.827", "Pt -2.202 -4.977 37.805", "Pt -0.780 -7.414 33.814", "Pt 1.151 -8.040 35.834", "Pt -3.257 -8.658 37.789", "Pt 1.698 -6.214 33.901", "Pt -2.718 -6.809 35.821", "Pt -0.793 -7.417 37.802", "Pt -1.132 -1.297 33.884", "Pt -5.579 -1.917 39.753", "Pt -3.666 -2.515 41.731", "Pt -1.760 -3.114 43.702", "Pt 0.139 -3.714 45.656", "Pt -4.325 -4.312 47.625", "Pt -3.101 -0.685 39.761", "Pt -1.191 -1.286 41.730", "Pt -5.650 -1.890 43.699", "Pt -3.751 -2.489 45.656", "Pt -1.849 -3.087 47.625", "Pt 2.557 -10.487 39.753", "Pt -5.079 -0.067 41.729", "Pt -3.175 -0.665 43.702", "Pt -1.275 -1.264 45.656", "Pt -5.739 -1.862 47.625", "Pt -4.165 -4.368 39.757", "Pt -2.252 -4.964 41.733", "Pt -0.346 -5.565 43.701", "Pt 1.554 -6.164 45.656", "Pt -2.910 -6.763 47.625", "Pt -1.687 -3.132 39.764", "Pt 0.224 -3.738 41.731", "Pt -4.236 -4.341 43.700", "Pt -2.336 -4.939 45.656", "Pt -0.435 -5.538 47.625", "Pt -2.748 -6.815 39.761", "Pt -0.837 -7.413 41.732", "Pt 1.069 -8.016 43.700", "Pt -3.397 -8.615 45.656", "Pt -1.496 -9.213 47.625", "Pt -0.271 -5.580 39.762", "Pt 1.640 -6.192 41.731", "Pt -2.821 -6.793 43.701", "Pt -0.922 -7.389 45.656", "Pt 0.980 -7.988 47.625", "Pt -1.333 -9.262 39.760", "Pt 0.578 -9.862 41.730", "Pt 2.484 -10.466 43.699", "Pt -5.166 -0.039 45.656", "Pt -3.264 -0.637 47.625", "Pt 1.143 -8.031 39.757", "Pt -3.310 -8.644 41.729", "Pt -1.406 -9.242 43.702", "Pt 0.493 -9.840 45.656", "Pt 2.395 -10.438 47.625"], "doped": ["Ga -1.649 -8.306 7.950", "N -3.176 -9.184 7.312", "Ga -1.594 -8.282 13.151", "N -1.582 -8.271 9.907", "Ga -3.180 -9.194 10.546", "N -3.184 -9.199 12.498", "N -1.596 -8.287 15.097", "Ga -3.188 -9.206 15.745", "Ga -3.176 -5.510 7.994", "N 1.597 -6.432 7.368", "Ga -3.184 -5.525 13.153", "N -3.180 -5.518 9.911", "Ga 1.586 -6.442 10.563", "N 1.591 -6.442 12.506", "N -3.188 -5.530 15.098", "Ga 1.586 -6.450 15.744", "Ga -4.839 -2.793 7.949", "N 0.007 -3.677 7.309", "Ga -4.777 -2.769 13.151", "N -4.763 -2.757 9.907", "Ga 0.003 -3.680 10.545", "N -0.001 -3.686 12.497", "N -4.779 -2.774 15.097", "Ga -0.005 -3.693 15.745", "Ga 1.663 -8.306 7.950", "N 0.007 -9.188 7.369", "Ga 1.592 -8.282 13.151", "N 1.588 -8.271 9.907", "Ga 0.003 -9.183 10.562", "N -0.001 -9.200 12.506", "N 1.587 -8.287 15.097", "Ga -0.005 -9.206 15.745", "Ga 0.007 -5.437 7.949", "N -1.583 -6.432 7.368", "Ga -0.001 -5.522 13.150", "N 0.003 -5.525 9.906", "Ga -1.580 -6.442 10.563", "N -1.593 -6.442 12.506", "N -0.005 -5.530 15.096", "Ga -1.596 -6.450 15.744", "Ga -1.513 -2.793 7.949", "N -3.176 -3.670 7.370", "Ga -1.591 -2.769 13.151", "N -1.597 -2.758 9.906", "Ga -3.180 -3.671 10.563", "N -3.184 -3.688 12.506", "N -1.596 -2.774 15.097", "Ga -3.188 -3.692 15.744", "Ga -3.176 -0.007 7.992", "N -4.768 -0.919 7.367", "Ga -0.001 -11.037 13.154", "N 0.003 -11.028 9.909", "Ga -4.776 -0.929 10.563", "N -4.774 -0.929 12.506", "N -0.005 -11.043 15.099", "Ga -4.780 -0.936 15.745", "Ga -3.176 -10.942 7.952", "N -1.583 -0.919 7.367", "Ga -3.184 -11.035 13.150", "N -6.363 -0.016 9.908", "Ga -1.585 -0.929 10.563", "N -1.593 -0.929 12.506", "N -3.188 -11.043 15.096", "Ga -1.596 -0.936 15.745", "H 1.614 -6.422 6.349", "H 0.007 -9.206 6.350", "H -1.600 -6.422 6.350", "H -3.176 -3.690 6.352", "H -4.783 -0.908 6.349", "H -1.569 -0.908 6.349", "Ga -1.601 -8.294 18.338", "N -3.192 -9.212 17.690", "Ga -1.605 -8.302 23.524", "N -1.605 -8.300 20.284", "Ga -3.196 -9.219 20.935", "N -3.200 -9.225 22.885", "Ga -3.192 -5.537 18.336", "N 1.583 -6.456 17.689", "Ga -3.199 -5.549 23.522", "N -3.195 -5.542 20.280", "Ga 1.579 -6.461 20.929", "N 1.575 -6.467 22.872", "Ga -4.783 -2.780 18.338", "N -0.009 -3.698 17.690", "Ga -4.790 -2.796 23.523", "N -4.787 -2.784 20.283", "Ga -0.013 -3.705 20.929", "N -0.016 -3.709 22.873", "Ga 1.583 -8.293 18.338", "N -0.009 -9.212 17.691", "Ga 1.571 -8.301 23.524", "N 1.580 -8.300 20.284", "Ga -0.013 -9.217 20.930", "N -0.017 -9.223 22.875", "Ga -0.009 -5.537 18.336", "N -1.600 -6.456 17.689", "Ga -0.017 -5.548 23.521", "N -0.013 -5.542 20.281", "Ga -1.605 -6.461 20.929", "N -1.608 -6.467 22.871", "Ga -1.600 -2.780 18.338", "N -3.192 -3.698 17.690", "Ga -1.609 -2.797 23.524", "N -1.604 -2.784 20.283", "Ga -3.196 -3.705 20.928", "N -3.199 -3.710 22.872", "Ga -0.009 -11.050 18.339", "N -4.783 -0.942 17.691", "Ga -0.017 -11.059 23.519", "N -0.013 -11.056 20.287", "Ga -4.789 -0.949 20.934", "N -4.793 -0.953 22.883", "Ga -3.192 -11.049 18.339", "N -1.600 -0.942 17.691", "Ga -3.200 -11.061 23.535", "N -3.196 -11.055 20.286", "Ga -1.603 -0.949 20.934", "N -1.605 -0.953 22.883", "Ga -1.585 -8.293 28.737", "N -1.605 -8.309 25.469", "Ga -3.205 -9.197 26.099", "N -3.211 -9.209 28.079", "N -1.565 -8.308 30.652", "Ga -3.223 -8.834 31.350", "Ga -3.204 -5.567 28.745", "N -3.203 -5.555 25.460", "Ga 1.568 -6.462 26.121", "N 1.566 -6.469 28.047", "N -3.206 -5.618 30.663", "Ga 1.509 -6.429 31.399", "Ga -4.800 -2.822 28.759", "N -4.791 -2.800 25.467", "Ga -0.019 -3.719 26.125", "N -0.019 -3.715 28.051", "N -4.810 -2.837 30.667", "Ga -0.023 -3.759 31.416", "Ga 1.531 -8.286 28.728", "N 1.563 -8.308 25.469", "Ga -0.022 -9.234 26.136", "N -0.026 -9.260 28.073", "N 1.490 -8.265 30.635", "Ga -0.026 -9.228 31.511", "Ga -0.028 -5.554 28.729", "N -0.021 -5.549 25.458", "Ga -1.610 -6.464 26.122", "N -1.614 -6.477 28.049", "N -0.037 -5.547 30.636", "Ga -1.563 -6.420 31.509", "Ga -1.611 -2.837 28.744", "N -1.615 -2.802 25.469", "Ga -3.205 -3.728 26.133", "N -3.210 -3.720 28.065", "N -1.603 -2.877 30.648", "Ga -3.177 -3.856 31.489", "Ga -0.023 -11.070 28.816", "N -0.020 -11.066 25.468", "Ga -4.774 -0.976 26.107", "N -4.783 -0.966 28.085", "N -3.206 -0.091 30.740", "Ga -4.503 -1.263 31.718", "Ga -3.209 -11.064 28.411", "N -3.204 -11.066 25.502", "Ga -1.633 -0.977 26.106", "N -1.631 -0.973 28.087", "P -3.620 -10.553 32.822", "Ga -1.878 -1.259 31.612", "Pt -4.823 -0.131 33.849", "Pt -2.937 -0.744 35.795", "Pt -1.010 -1.334 37.786", "Pt 0.723 -9.817 33.820", "Pt 2.709 -10.500 35.874", "Pt -4.892 -0.111 37.772", "Pt -3.116 -8.516 33.834", "Pt -1.158 -9.255 35.804", "Pt 0.746 -9.880 37.780", "Pt -3.415 -2.577 33.632", "Pt -1.511 -3.197 35.795", "Pt 0.409 -3.788 37.803", "Pt -5.371 -2.003 35.847", "Pt -3.468 -2.571 37.794", "Pt -2.027 -4.991 33.664", "Pt -0.120 -5.598 35.798", "Pt 1.825 -6.207 37.805", "Pt 0.498 -3.833 33.799", "Pt -3.956 -4.386 35.776", "Pt -2.070 -4.995 37.802", "Pt -0.636 -7.400 33.687", "Pt 1.275 -7.994 35.840", "Pt -3.133 -8.653 37.784", "Pt 1.831 -6.199 33.798", "Pt -2.577 -6.799 35.787", "Pt -0.665 -7.417 37.797", "Pt -0.921 -1.498 33.852", "Pt -5.470 -1.929 39.753", "Pt -3.603 -2.517 41.730", "Pt -1.737 -3.112 43.699", "Pt 0.139 -3.714 45.656", "Pt -4.325 -4.312 47.625", "Pt -3.002 -0.693 39.745", "Pt -1.129 -1.284 41.729", "Pt -5.623 -1.892 43.701", "Pt -3.751 -2.489 45.656", "Pt -1.849 -3.087 47.625", "Pt 2.656 -10.500 39.736", "Pt -5.019 -0.074 41.721", "Pt -3.151 -0.663 43.703", "Pt -1.275 -1.264 45.656", "Pt -5.739 -1.862 47.625", "Pt -4.058 -4.382 39.768", "Pt -2.189 -4.972 41.731", "Pt -0.325 -5.564 43.702", "Pt 1.554 -6.164 45.656", "Pt -2.910 -6.763 47.625", "Pt -1.589 -3.133 39.769", "Pt 0.287 -3.740 41.736", "Pt -4.207 -4.347 43.699", "Pt -2.336 -4.939 45.656", "Pt -0.435 -5.538 47.625", "Pt -2.648 -6.841 39.766", "Pt -0.779 -7.425 41.731", "Pt 1.086 -8.018 43.702", "Pt -3.397 -8.615 45.656", "Pt -1.496 -9.213 47.625", "Pt -0.176 -5.588 39.771", "Pt 1.697 -6.201 41.735", "Pt -2.798 -6.800 43.697", "Pt -0.922 -7.389 45.656", "Pt 0.980 -7.988 47.625", "Pt -1.233 -9.281 39.740", "Pt 0.629 -9.871 41.728", "Pt 2.506 -10.468 43.698", "Pt -5.166 -0.039 45.656", "Pt -3.264 -0.637 47.625", "Pt 1.236 -8.047 39.766", "Pt -3.255 -8.661 41.727", "Pt -1.389 -9.248 43.701", "Pt 0.493 -9.840 45.656", "Pt 2.395 -10.438 47.625"]}, "notes_on_the_results": {"warnings": ["The built-in field brings a band edge of GaN to r²SCAN's Fermi level deep in the doped slab, where carriers limit the shift.", "The clean cell has a built-in field, so its band edges are followed to the boundary, and in r²SCAN its barriers change by 0.03 eV for each Å by which that is placed differently.", "In r²SCAN the segregation energy from GaN changes by −0.51 eV at the lower density, so the main value isn't a lone dopant's."]}, "run_times": ["r²SCAN relaxation in our DFT code, 25 runs (238 atoms): 709 to 2,173 s each on 16 vCPUs (AMD EPYC).", "search of the dopant's sites with the learned potential PET-MAD (238 atoms): 376 s on 16 vCPUs (Intel Xeon).", "r²SCAN single point in our DFT code, 11 runs (238 atoms): 688 to 2,403 s each on 32 vCPUs (AMD EPYC).", "HSE06 single point in our DFT code, 8 runs (238 atoms): 479 to 661 s each on 32 vCPUs (AMD EPYC).", "r²SCAN single point in our DFT code, 8 runs (238 atoms): 238 to 294 s each on 16 vCPUs (AMD EPYC).", "r²SCAN relaxation in our DFT code, 3 runs (476 atoms): 587 to 1,842 s each on 32 vCPUs (AMD EPYC, Intel Xeon).", "r²SCAN single point in our DFT code, 3 runs (476 atoms): 1,071 to 1,296 s each on 60 vCPUs (AMD EPYC, Intel Xeon).", "r²SCAN band edges of a bulk crystal in our DFT code, 2 runs (4 atoms): 7 to 9 s each on 16 vCPUs (AMD EPYC).", "HSE06 band edges of a bulk crystal in our DFT code (4 atoms): 11 s on 16 vCPUs (AMD EPYC)."]}